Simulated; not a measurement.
{"formula": "HfAu8Zn2", "space_group": "C2/m", "property": "optical response and colour of a metal", "method": {"name": "r²SCAN", "program": "dft", "known_error": "In our tests on 21 metals, its reflectance near 633 nm missed the measured one by 4 percentage points in the median, but by 19 to 28 in copper, TiN and AuAl₂, and in an earlier test by 38 in VN."}, "notes": ["The spectrum is that of independent particles, without local fields or spin–orbit coupling. The free electrons' damping isn't calculated, but taken as 0.1 eV. The transitions between bands are smeared by 0.1 eV, and their lifetimes, which would smooth peaks and dips, are left out.", "A reflectance is a flat surface's at normal incidence, and the colour is that of its mirror reflection in daylight. They and ε are means over polarisations. The film is free-standing and has that mean ε, and the sunlight is AM1.5G. The sphere is far smaller than the wavelength, and a value for a range is a mean over photon energy.", "r²SCAN puts the filled d bands of Au too high, so any transitions from them begin too low, in a true metal by some tenths of an eV.", "The lowest plasmon is taken as the first energy at which ε₁ rises through zero with an ε₂ under 2, or under 5 if that zero is sharp."], "values": {"unscreened_plasma_energy_of_free_electrons_eV": 4.52, "least_unscreened_plasma_energy_over_polarisations_eV": 3.93, "polarisation_of_plasmon_and_onset": "in the direction in which the crystal conducts best", "lowest_plasmon_eV": null, "interband_onset_eV": null, "reflectance_percent": {"450 nm": 59, "550 nm": 64, "633 nm": 67, "650 nm": 67}, "permittivity_at_633_nm": {"ε1": -11, "ε2": 27}, "interband_ε2": {"0.5 eV": 65, "0.75 eV": 48, "1 eV": 44, "1.25 eV": 41, "1.5 eV": 37, "2 eV": 26, "3 eV": 13, "5 eV": 6.0}, "plasmonic_quality_−ε1/ε2_at_633_nm": 0.41, "colour_CIELAB": {"L*": 84, "a*": 1, "b*": 4, "C*": 4}, "sunlight_absorbed_by_an_opaque_piece_percent": 35, "daylight_through_a_10_nm_film_percent": 19, "width_of_hyperbolic_range_eV": 0.0, "absorption_of_a_small_sphere_in_water_um2_per_um3": {"400 to 700 nm": 15, "700 to 1350 nm": 3.5}, "mean_interband_ε2_from_800_to_2500_nm": 46}, "structure": {"cell": {"a": 14.609, "b": 4.034, "c": 6.679, "beta": 107.22}, "sites": [["Hf", "2a", 0, 0, 0], ["Au", "4i", 0.1072, 0, 0.4581], ["Au", "4i", 0.1788, 0, 0.9088], ["Au", "4i", 0.3574, 0, 0.8043], ["Au", "4i", 0.4587, 0, 0.2728], ["Zn", "4i", 0.2774, 0, 0.3443]], "relaxed_in": "r²SCAN", "starting_structure": "a calculated one from the Alexandria database"}, "ground_state": {"method": "r²SCAN", "program": "dft", "energy_above_hull_meV_per_atom": 29, "magnetic_order": "none"}, "notes_on_the_results": {"notes": ["The free electrons' plasma energy is 4.52 eV (4.9 at 48° from c, 4.7 along b and 3.9 at 30° from a). The plasmon is given for light polarised in the direction in which the crystal conducts best. That polarisation's ε₁ first rises through zero at 10.41 eV, but with an ε₂ of 2.5 that is too damped to count as a plasmon. With such a loss a zero counts only if its width is under a fifth of its energy, and this one's width is more than that energy. That polarisation has no plasmon up to 22 eV.", "For light polarised in the direction in which the crystal conducts best, the ε₂ of the transitions between bands is already over 1 at 0.3 eV, the lowest energy that is looked at, so no onset is given.", "At 633 nm, depending on the polarisation, the reflectance runs from 65 to 69%, a contrast of 4 points.", "The absorption of a small sphere of it in water has no strong, clear peak between 0.5 and 5 eV, but rises to 78 μm² per μm³ by 5 eV. The sphere's plasmon needs ε₁ near −3.5 and a small ε₂.", "From 0.76 eV to 1.70 eV, ε₁ is negative for one polarisation and positive for another, and that is the widest of several such stretches. But to count as hyperbolic it has to be larger in size than ε₂ in both, and no such range is 0.05 eV wide. Within that stretch it comes nearest at 1.08 eV, where ε is −18 + 49i at 53° from a and 9.9 + 45i along b."]}, "run_times": {"this_property": ["r²SCAN single point with independent-particle optics (11 atoms, 405 k-points, 163 bands, k·p interpolation between the k-points): 77 s on 16 vCPUs (AMD EPYC)."]}}